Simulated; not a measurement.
{"formula": "Ca3AsN", "space_group": "Pnma", "property": "point defect", "of": {"defect": "As vacancy"}, "method": {"name": "HSE06 supercell at one k-point, with the atoms held where r²SCAN left them after a search in PBEsol, and corrected for its size", "program": "VASP 6.6.1, with our DFT code for the band gap and the permittivities, and pydefect 0.10.1 for the correction", "known_error": "Seven anion vacancies' levels were 0.5 eV from measured ones on average."}, "notes": ["Charges from +3 to +1 were calculated, in a supercell of 60 atoms whose images lie 9.5 Å apart. There, at one mean-value k-point, away from Γ, VASP relaxed six defect structures with PBEsol, and then, with r²SCAN, the best at each charge that the defect held. A relaxation stops, often at its first step in the second functional, once it is predicted to gain under 4 meV more in the first or 8 meV in the second, and that gain is counted. One that runs out of steps may have up to 50 meV left. The size correction (after Kumagai and Oba) uses a static permittivity of 23 to 26 by axis.", "A shallow level's depth isn't the hybrid's own, since the model takes its mass and permittivity from the study in r²SCAN.", "The remaining notes are on the crystal's structure and ground state.", "The gap in r²SCAN is typically 20 to 30% too narrow, by our tests."], "caution": "Some of these results are doubtful; see the notes after them.", "structure": {"cell": {"a": 6.699, "b": 9.502, "c": 6.701}, "sites": [["Ca", "4c", 0.0062, 0.25, 0.0396], ["Ca", "8d", 0.2186, 0.0204, 0.7186], ["As", "4c", 0.4834, 0.25, -0.0019], ["N", "4a", 0, 0, 0]], "relaxed_in": "r²SCAN", "starting_structure": "a measured one from the Crystallography Open Database"}, "values": {"host_band_gap_eV": 1.7, "stable_charges": [2, 1, 0], "further_charges_may_be_stable": true, "transition_levels": [{"charges": "+2/+1", "above_valence_band_eV": 0.49, "below_conduction_band_eV": 1.21}, {"charges": "+1/0", "above_valence_band_eV": 1.7, "below_conduction_band_eV": 0.0, "kind": "shallow donor"}]}, "ground_state": {"method": "r²SCAN", "program": "our DFT code", "energy_above_hull_meV_per_atom": 0, "magnetic_order": "none"}, "notes_on_the_results": {"notes": ["VASP then ran HSE06 on three of the defect's structures and on the perfect cell, with the atoms held. Those are the states that were stable in r²SCAN or might become so, and the hybrid hasn't tested any other charge. The valence-band top is the perfect cell's highest level, moved by r²SCAN's step from its k-point to the true top, and the gap of 1.7 eV is HSE06's by our DFT code.", "As the Fermi level rises through the gap, the defect's charge goes from +2 to +1, then 0. (+2/+1) lies 0.49 eV above the valence-band top and 1.21 eV below the conduction-band bottom. (+1/0) is shallow: no supercell had that charge, and a hydrogen-like model with a calculated band mass of 0.41 free-electron masses binds it by under 0.01 eV. No negative state was found to be stable in the gap.", "Counting from the valence-band top, the study from r²SCAN's energies, in the same gap, has (+2/+1) at 0.49 eV; (+1/0) shallow, under 0.01 eV from the conduction-band bottom by a hydrogen-like model.", "At a charge of +2, with one unpaired electron, its 10 nearest Ca (at first 3.06 to 3.61 Å away) move about 0.15 Å outwards. At a charge of +1, its 10 nearest Ca (at first 3.06 to 3.61 Å away) move about 0.05 Å outwards.", "No run was made at a charge of 0, so a deeper state there isn't ruled out. No run was made at a negative charge, since the search stops where PBEsol shows no level of the defect's own for more electrons, so such a state isn't ruled out. No search was made for a distortion that traps its electron on the host's atoms, and one so light is taken to stay free."]}, "run_times": {"this_property": ["Our DFT code, r²SCAN single point (20 atoms, 24 k-points): 12 s on 4 vCPUs (Intel Xeon).", "Our DFT code, HSE06 single point (20 atoms, 32 k-points): 69 s on 32 vCPUs (Intel Xeon).", "Our DFT code, r²SCAN single point with band energies (20 atoms, 54 k-points, bands at 4 k-points): 23 s on 4 vCPUs (Intel Xeon).", "Our DFT code, r²SCAN DFPT Γ-point phonons, permittivity and Born charges with their ground state (20 atoms, 72 k-points, further k-points of its own for the field's response): 3.4 min on 16 vCPUs (AMD EPYC).", "pydefect, finite-size charge corrections, 12 runs: 2 to 3 s each on 4 vCPUs (AMD EPYC), summing to 27 s.", "Its runs, timed or not, include those on the perfect crystal, and the semilocal search for the defect's structures."]}}